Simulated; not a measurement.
{"formula": "CrFeRuAl", "space_group": "Imm2", "property": "magnetic ground state among collinear orders", "method": {"name": "r²SCAN", "program": "dft", "known_error": "On metals of V to Ni other than oxides and halides in our tests, it told rightly whether a magnet has a net moment or is an antiferromagnet in 82 of 96, made strong magnets' net moments 14% too large on average, and gave moments to 13 of 22 that have no magnetic order. Its competing phases and elements may have used any of our builds. Put on one zero, their energies agreed within 0.13 meV per atom in nine of ten, but about one magnetic run in fifty ended in another state."}, "notes": ["The moments are spins alone, and a site's is that within a sphere whose radius is about 0.4 of its atom's shortest bond.", "r²SCAN puts the magnetic metals Cr, Fe and Co too low in energy beside many of their compounds, so one that has been made can seem unstable, most of all where that element is among its competing phases.", "Plain r²SCAN's moments in the antiferromagnetic metals that we tested were about right where the measured ones are large, but 1 to 2 μB too high where those are about 2 μB or less. Plain r²SCAN also gives moments, small or large, to many metals that have no magnetic order."], "caution": "Some of these results are doubtful; see the notes after them.", "structure": {"cell": {"a": 3.977, "b": 4.079, "c": 6.311}, "sites": [["Cr", "2a", 0, 0, 0], ["Fe", "2b", 0, 0.5, 0.2598], ["Ru", "2b", 0, 0.5, 0.7506], ["Al", "2a", 0, 0, 0.5045]], "relaxed_in": "r²SCAN", "starting_structure": "a calculated one from the Open Quantum Materials Database"}, "values": {"magnetic_order": "antiferromagnetic", "kind_of_order_is_decided_in_this_method": true, "net_moment_μB_per_formula_unit": 0.0, "site_moments_μB": {"Cr": [1.92, -1.92], "Fe": [2.4, -2.4]}, "list_of_orders": [{"order": "spins opposed in 1/4 of the Cr–Fe pairs at 2.56 Å and half of the Cr–Cr pairs at 4.18 Å", "energy_meV_per_magnetic_atom": -62}, {"order": "spins opposed in 3/4 of the Cr–Fe pairs at 2.56 Å and half of the Cr–Cr pairs at 4.18 Å", "energy_meV_per_magnetic_atom": -61}, {"order": "the ground state's order (spins opposed in half of the Cr–Fe pairs at 2.56 Å and 2/3 of the Cr–Cr pairs at 4.18 Å)", "energy_meV_per_magnetic_atom": -60}, {"order": "Cr opposed to Fe (spins opposed in all of the Cr–Fe pairs at 2.56 Å and none of the Cr–Cr pairs at 4.18 Å) (2.5 μB on Cr and 1.7 μB on Fe)", "energy_meV_per_magnetic_atom": -55}, {"order": "parallel spins (1.0 μB on Cr)", "energy_meV_per_magnetic_atom": 0}]}, "ground_state": {"method": "r²SCAN", "program": "dft", "energy_above_hull_meV_per_atom": 224}, "notes_on_the_results": {"notes": ["By their coarse meshes of k-points, the list's energies can be several meV off.", "The crystal's relaxation began in space group F-43m with 4 atoms in the primitive cell, and didn't keep that symmetry.", "Spins are opposed in all of the Cr–Fe pairs at 2.50 Å and in none at 2.62 Å. The spins form alternating (100) layers, 2.0 Å apart. In the usual cubic axes of the undistorted crystal, they are (110) layers.", "This is the lowest state found from 20 collinear starts. The list's distances and energies, per Cr or Fe atom, are from rougher runs with fewer k-points, on one structure from earlier in the search, far from the final one. With the two compared states relaxed and with the full k-points, this state lies 73 meV per Cr or Fe atom below parallel spins. The order that is lowest in the list has no final run to set against this one, so the pattern of the opposed spins is in doubt. The list leaves out further states, from −41 up."]}}